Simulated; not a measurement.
{"formula": "La2FeIr3As4", "space_group": "P-4m2", "property": "altermagnetism and spin splitting", "method": {"name": "r²SCAN", "program": "dft", "known_error": "Its classing of a given order agreed with a second analysis for all 137 antiferromagnets in our tests, so it is as sure as the calculated order and structure."}, "notes": ["In the calculated order, spins are opposed in all of the Fe–Fe pairs at 4.37 Å and in none at 6.18 Å. The real crystal's pattern can be another.", "The values leave out spin–orbit coupling.", "The remaining notes are on the crystal's structure and ground state.", "r²SCAN puts the magnetic metals Cr, Fe and Co too low in energy beside many of their compounds, so one that has been made can seem unstable, most of all where that element is among its competing phases.", "r²SCAN can give a metal moments that are too large, or that the real one lacks, and can choose the wrong order."], "values": {"is_altermagnet": false, "largest_spin_moment_within_a_sphere_μB": 2.84}, "structure": {"cell": {"a": 4.368, "c": 9.831}, "sites": [["La", "2g", 0, 0.5, 0.2566], ["Fe", "1a", 0, 0, 0], ["Ir", "1b", 0.5, 0.5, 0], ["Ir", "2g", 0, 0.5, 0.6151], ["As", "1c", 0.5, 0.5, 0.5], ["As", "1d", 0, 0, 0.5], ["As", "2g", 0, 0.5, 0.8705]], "relaxed_in": "r²SCAN", "starting_structure": "a calculated one from the Alexandria database"}, "ground_state": {"method": "r²SCAN", "program": "dft", "energy_above_hull_meV_per_atom": 100, "magnetic_order": "antiferromagnetic"}, "notes_on_the_results": {"notes": ["It isn't an altermagnet, since a translation takes one spin's atoms to the other's, which makes the two spins' bands the same at every k-point. None of the orders that were searched is one."]}}